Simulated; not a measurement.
{"formula": "Y2Au3In5", "space_group": "Cmc2_1", "property": "relaxed structure and formation energy", "method": {"name": "r²SCAN", "program": "our DFT code", "known_error": "On alloys and other crystals with few anions or none in our tests, it missed measured formation enthalpies by 0.05 eV per atom and volumes by 1.5% on average. Its competing phases and elements may have used any of our builds. Put on one zero, their energies agreed within 0.13 meV per atom in nine of ten, but about one magnetic run in fifty ended in another state."}, "notes": ["A learned potential took the relaxation's first steps, and DFT finished it. No distortion of lower symmetry was looked for, except any that an order of spins or orbitals brings, so the crystal may be unstable against one.", "The values with spin–orbit coupling rest on a further run, with no atom moved. All the others leave it out. In our tests on six compounds, our DFT code and VASP differed by 0.01 eV per atom on average in the coupling's effect on the formation energy.", "The hull is built from a list of measured and predicted phases of these elements, in the same method. Most of those were relaxed by a learned potential and then loosely by DFT, which in a few left the potential's cell as it was.", "In our tests the cohesive energies of 22 transition metals missed by 0.4 eV per atom on average, and a compound carries its elements' errors in proportion.", "The states at the Fermi level are averaged over about 0.1 eV.", "A label such as Y1 counts that element's sites, in the structure's order.", "The formation energy is relative to hcp Y (ferromagnetic in r²SCAN, unlike the real metal; the moments lower that metal by about 40 meV per Y atom), fcc Au and tetragonal In.", "Our list of phases has no other structure of this formula, so none was compared."], "structure": {"cell": {"a": 4.506, "b": 26.823, "c": 7.493}, "sites": [["Y", "4a", 0, 0.0218, 0], ["Y", "4a", 0, 0.3251, 0.0486], ["Au", "4a", 0, 0.1087, 0.7533], ["Au", "4a", 0, 0.2749, 0.5499], ["Au", "4a", 0, 0.4551, 0.7765], ["In", "4a", 0, 0.0991, 0.3716], ["In", "4a", 0, 0.2059, 0.2588], ["In", "4a", 0, 0.2077, 0.841], ["In", "4a", 0, 0.3802, 0.5066], ["In", "4a", 0, 0.4474, 0.1603]], "relaxed_in": "r²SCAN", "before_relaxation": {"source": "a calculated one from the Open Quantum Materials Database", "space_group": "Cmc2_1", "cell": {"a": 4.545, "b": 27.131, "c": 7.507}, "sites": [["Y", "4a", 0, 0.0214, 0], ["Y", "4a", 0, 0.3247, 0.055], ["Au", "4a", 0, 0.109, 0.7555], ["Au", "4a", 0, 0.2753, 0.5553], ["Au", "4a", 0, 0.4559, 0.7777], ["In", "4a", 0, 0.0994, 0.3704], ["In", "4a", 0, 0.2058, 0.2671], ["In", "4a", 0, 0.2078, 0.8444], ["In", "4a", 0, 0.3804, 0.5111], ["In", "4a", 0, 0.447, 0.1617]]}}, "values": {"formation_energy_eV_per_atom": -0.613, "energy_above_hull_meV_per_atom": 13, "cohesive_energy_eV_per_atom": 3.66, "band_gap_eV": 0.0, "states_at_fermi_level_per_eV_per_atom": 0.28, "unenhanced_sommerfeld_coefficient_mJ_per_K2_per_mol_of_atoms": 0.67, "density_g_per_cm3": 9.85, "volume_Å3_per_atom": 22.64, "magnetic_order": "none", "formation_energy_with_spin_orbit_eV_per_atom": -0.635, "band_gap_with_spin_orbit_eV": 0.0, "states_at_fermi_level_with_spin_orbit_per_eV_per_atom": 0.28, "dimensions_of_bonding": 3, "is_polar": true, "nearest_neighbours_Å": {"Au–In": 2.74, "Y–Au": 2.98, "Y–In": 3.24}, "neighbours": {"Y1": "5 Au (1 at 2.98, 2 at 3.12 and 2 at 3.33 Å) and 8 In at 3.24 to 3.50 Å", "Y2": "10 In at 3.24 to 3.74 Å and 4 Au (2 at 3.25 and 2 at 3.50 Å)", "Au1": "6 In at 2.74 to 2.96 Å and 3 Y (1 at 2.98 and 2 at 3.25 Å)", "Au2": "7 In at 2.78 to 2.86 Å and 2 Y at 3.50 Å", "Au3": "5 In at 2.76 to 2.88 Å and 4 Y (2 at 3.12 and 2 at 3.33 Å)", "In1": "3 Au (2 at 2.77 and 1 at 2.87 Å), 5 In (1 at 2.99, 2 at 3.36 and 2 at 3.59 Å) and 4 Y (2 at 3.31, 1 at 3.38 and 1 at 3.47 Å)", "In2": "3 Au (2 at 2.79 and 1 at 2.86 Å), 4 In (1 at 2.99, 1 at 3.13 and 2 at 3.29 Å) and 3 Y (2 at 3.24 and 1 at 3.56 Å)", "In3": "4 Au (1 at 2.74, 2 at 2.78 and 1 at 2.83 Å), 5 In (1 at 3.13, 2 at 3.29 and 2 at 3.49 Å) and 3 Y (2 at 3.26 and 1 at 3.51 Å)", "In4": "4 Au (1 at 2.84, 1 at 2.85 and 2 at 2.96 Å), 7 In at 3.16 to 3.74 Å and 3 Y (2 at 3.46 and 1 at 3.74 Å)", "In5": "4 Au (1 at 2.76, 2 at 2.80 and 1 at 2.88 Å), 3 In (1 at 3.16 and 2 at 3.36 Å) and 5 Y (2 at 3.24, 1 at 3.39 and 2 at 3.50 Å)"}, "shortest_distances_of_other_pairs_Å": {"Y–Y": 3.92}, "lowest_mixture_of_other_formulas": [{"formula": "YAuIn", "space_group": "P-62m", "share_of_atoms": 0.525, "formation_energy_eV_per_atom": -0.868, "structure_is_from": "the Materials Project"}, {"formula": "AuIn2", "space_group": "Fm-3m", "share_of_atoms": 0.375, "formation_energy_eV_per_atom": -0.312, "structure_is_from": "the Materials Project"}, {"formula": "YIn3", "space_group": "Pm-3m", "share_of_atoms": 0.1, "formation_energy_eV_per_atom": -0.528, "structure_is_from": "the Materials Project"}], "energy_above_that_mixture_meV_per_atom": 13}, "notes_on_the_results": {"notes": ["The relaxed crystal is itself among the listed phases, one from OQMD.", "No lower state came from starting with parallel or opposed spins.", "Its electrons could fill whole bands, but these overlap the next by at least 1.82 eV."]}, "run_times": {"relaxation_and_ground_state": ["The learned potential PET-MAD, first guess at the structure, which DFT may not use (20 atoms): 14 s on 4 vCPUs (Intel Xeon).", "Our DFT code, r²SCAN single point, 3 runs (20 atoms): from 26 s (80 k-points, light settings) to 33 s (20 k-points, spin-polarised) on 4 vCPUs (AMD EPYC), summing to 86 s.", "Our DFT code, r²SCAN single point, 9 runs: from 15 s (20 atoms, 80 k-points, spin-polarised, light settings) to 64 s (40 atoms, 50 k-points, spin-polarised, light settings) on 16 vCPUs (AMD EPYC), summing to 4.5 min.", "Our DFT code, r²SCAN relaxation, 2 runs (20 atoms): 36 s (135 k-points, 6 steps) and 51 s (288 k-points, 4 steps) on 16 vCPUs (AMD EPYC).", "Our DFT code, r²SCAN single point with band energies (20 atoms, 120 k-points, bands at 118 k-points): 93 s on 16 vCPUs (Intel Xeon).", "Our DFT code, r²SCAN single point with density of states (20 atoms, 80 k-points, 640-point k-mesh for the density of states): 40 s on 16 vCPUs (AMD EPYC).", "Our DFT code, r²SCAN+SOC single point with density of states (20 atoms, 80 k-points, 640-point k-mesh for the density of states): 2.0 min on 16 vCPUs (AMD EPYC).", "Together these used 2.8 vCPU-hours."]}}